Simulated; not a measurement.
{"formula": "MnFeZn2", "space_group": "I4/mmm", "property": "magnetic moments under pressure", "method": {"name": "r²SCAN, from cells of slightly less and more volume with the shape and atoms relaxed, at 0 K", "program": "dft", "known_error": "In our tests of r²SCAN on three strongly magnetic metals, the net moment's fall with pressure was within 12% of the measured one in two of them, but three times too small in YFe₂, and in 29 crystals whose d ln m/d ln V was 1 or more, another meta-GGA found no magnetic order in half, and typically differed by a factor of two in the rest."}, "notes": ["The remaining notes are on the crystal's structure and ground state.", "r²SCAN puts the magnetic metals Cr, Fe and Co too low in energy beside many of their compounds, so one that has been made can seem unstable, most of all where that element is among its competing phases.", "r²SCAN can give a metal moments that are too large, or that the real one lacks, and can choose the wrong order."], "values": {"log_moment_slope_with_log_volume": 0.65, "hydrostatic_bulk_modulus_GPa": 114}, "structure": {"cell": {"a": 3.733, "c": 7.519}, "sites": [["Mn", "2a", 0, 0, 0], ["Fe", "2b", 0, 0, 0.5], ["Zn", "4d", 0, 0.5, 0.25]], "relaxed_in": "r²SCAN", "starting_structure": "a calculated one from the Alexandria database"}, "ground_state": {"method": "r²SCAN", "program": "dft", "energy_above_hull_meV_per_atom": 24, "magnetic_order": "ferromagnetic"}, "notes_on_the_results": {"notes": ["With 2% less and more volume (steps of 0.02 in ln V), and the shape and atoms relaxed, in the same magnetic order, the pressure changes by +2.37 and −2.20 GPa, which is a bulk modulus of 114 GPa. Each 1% of volume changes a by 0.29% and c by 0.42%.", "The integral of the spin density's size, which is 1.70 μB per atom, changes by −1.34% when squeezed and by +1.27% when stretched, so d ln m/d ln V is 0.65. The net moment changes by −0.075 and +0.066 μB per formula unit."]}, "run_times": {"this_property": ["r²SCAN relaxation in a fixed cell, 5 runs (4 atoms, 3,888 k-points, spin-polarised, 1 step): 11 to 14 s each on 16 vCPUs (AMD EPYC), summing to 61 s."]}}